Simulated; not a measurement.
{"formula": "Rb2AuSbS4", "space_group": "Pbcm", "property": "lattice thermal conductivity", "of": {"temperature_K": 300}, "method": {"name": "harmonic phonons by finite displacements in r²SCAN+rVV10", "program": "Our DFT code for the forces and phonopy 4.13 for the interpolation, with our own scripts for the force constants and sums", "known_error": "In our tests of r²SCAN, 11 of 136 crystals with a measured structure had an imaginary mode, and in 7 crystals whose lowest mode was at 20i to 73i cm⁻¹, VASP's lay within 9 cm⁻¹ of it."}, "notes": ["Wavevectors q are in the reciprocal axes of the conventional cell.", "The values leave out spin–orbit coupling.", "The remaining notes are on the crystal's structure and ground state.", "The gap in r²SCAN+rVV10 is typically 20 to 30% too narrow, by our tests."], "values": {"conductivity_W_per_m_K": null}, "structure": {"cell": {"a": 6.699, "b": 20.055, "c": 7.159}, "sites": [["Rb", "4d", 0.0959, 0.17, 0.25], ["Rb", "4d", 0.3014, 0.488, 0.25], ["Au", "4c", 0.6019, 0.25, 0], ["Sb", "4d", 0.2058, 0.8902, 0.25], ["S", "4d", 0.0997, 0.3373, 0.25], ["S", "4d", 0.1962, 0.0058, 0.25], ["S", "8e", 0.3957, 0.636, 0.0214]], "relaxed_in": "r²SCAN+rVV10", "starting_structure": "a calculated one from the Materials Project"}, "ground_state": {"method": "r²SCAN+rVV10", "program": "our DFT code", "energy_above_hull_meV_per_atom": 10, "magnetic_order": "none"}, "notes_on_the_results": {"notes": ["No conductivity was calculated, since the Boltzmann equation needs every phonon to be real.", "There are imaginary modes at 2 of the 8 wavevectors that were calculated. The lowest calculated mode is 11i cm⁻¹ at q = (1/2, 0, 0). It has 48% of its kinetic energy on S, 28% on Rb and 21% on Sb. S moves furthest. So the crystal would probably distort at 0 K, unless zero-point motion prevents it. Heat can make such a structure stable, which harmonic phonons can't show."]}, "run_times": {"this_property": ["Our DFT code, r²SCAN+rVV10 single point, 124 runs: from 28 s (32 atoms, 64 k-points) to 4.7 min (64 atoms, 32 k-points) on 16 vCPUs, summing to 4.4 h.", "Our DFT code, r²SCAN DFPT permittivity and Born charges with their ground state (32 atoms, 18 k-points, further k-points of its own for the field's response): 3.3 min on 16 vCPUs (Intel Xeon).", "phonopy, phonon spectrum and thermal properties from given force constants (32 atoms): 4 s on 4 vCPUs (AMD EPYC).", "phonopy, phonon density of states from given force constants (32 atoms): 2 s on 4 vCPUs (AMD EPYC).", "Together these used 72 vCPU-hours."]}}